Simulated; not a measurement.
{"property": "adsorption energy", "adsorbate": "GaMe3", "adsorbate_name": "trimethylgallium", "adsorbate_formula": "C3H9Ga", "surface": "bare monoclinic ZrO₂(-111)", "series": ["Adsorption of compounds of Ga on bare monoclinic ZrO₂(-111), changing the ligands", "Adsorption of the compounds MMe3 on bare monoclinic ZrO₂(-111), changing the central atom M", "Adsorption of GaMe3 on bare oxides, changing the oxide", "Adsorption of GaMe3 on monoclinic ZrO₂(-111), changing how the surface is ended"], "definition": "The energy of the slab with one adsorbate, less those of the relaxed clean slab and the free adsorbate, so that a negative one means binding. It has no zero-point, thermal or spin–orbit term.", "method": "Plane-wave PAW DFT, with a dipole correction and Gaussian smearing of 0.01 eV, extrapolated to none. r²SCAN+rVV10 relaxed the slabs at a cutoff of 570 eV with the Γ point. rev-vdW-DF2, RPBE-D3, HSE06-D3 and ωB97M-V are self-consistent single points on those structures, at 510 eV (570 for ωB97M-V). D3 is the dftd3 library's, with zero damping for RPBE and Becke–Johnson damping for HSE06. The free adsorbate is in a box, at Γ, relaxed from a conformer that the learned potential OrbMol chose. The DFT code's cutoffs are the middle of a smooth edge, and its single points have its search for lower electronic states. The slab's runs have no spin, and that with the adsorbate was tested for a magnetic state.", "slab": "The slab was cut from the bulk crystal, with 3 trilayers, of which the lowest is held. Its back is bare and relaxed. Its cell has 72 O and 36 Zr, and one adsorbate on one side, which is 0.75 per nm².", "search": "The learned potential PET-MAD with D3 and another learned potential proposed poses from 240 starts and 48 further moves. DFT took a few steps in 10 trials, and went on to relax 4. The search was for the whole molecule, and didn't look for its reactions, whose products may lie much lower. Starts were put in contact, so a barrier may lie between the gas and a structure here.", "known_errors": "Against 25 measured energies of small molecules on bare MgO, TiO₂ and ZnO, r²SCAN+rVV10 passed our check. It missed them by 0.12 eV on average (20% of their mean), always binding too strongly, and changes between like cases by 0.08 eV (23%). The other methods' errors in the energies were 9% in rev-vdW-DF2, 17% in RPBE-D3, 24% in HSE06-D3 and 19% in ωB97M-V. None of those adsorbates had Ga, so this case counts as unchecked. In 76 adsorptions of molecules on silicon and, less often, its oxide and nitride, mostly weak ones, the mean differences from our values corrected to CCSD(T) were 8% (0.05 eV) for r²SCAN+rVV10, 10% for rev-vdW-DF2, 12% for ωB97M-V, 15% for RPBE-D3 and 17% for HSE06-D3. In 70 random cases, two searches that were at least as thorough as this one differed by over 0.05 eV in five (by up to 1.2 eV, or about 50%), and in a sixth only one of them found a minimum with the molecule whole. So a lower structure is missed in a few per cent or more. In 25 cases, 1.3 to 2 times the area moved the energy by 0.02 eV on average (1%), and 0.19 at most. In 27 cases on nine crystalline faces, a slab half as thick again moved it by 0.01 eV on average (1%) and 0.08 at most, but on rutile TiO₂(110) the thickness moved it by up to 0.3 eV (12%).", "adsorption_energy_eV": {"r²SCAN+rVV10": -1.57, "rev-vdW-DF2": -1.18, "RPBE-D3": -1.09, "HSE06-D3": -1.72, "ωB97M-V": -1.58}, "agreement": "The 5 functionals agree on the sign. They span 0.63 eV, or 40% of r²SCAN+rVV10's value.", "log10_of_the_desorption_rate_per_s": {"about": "Only an estimate, which takes the binding energy for the barrier. Its prefactor of 1e16 per second is assumed, and could be off by two or three powers of ten. Each 0.1 eV of error in the energy is about another, and r²SCAN+rVV10 mostly binds too strongly, so the true rate is probably higher, and may lie outside the range. A reaction may come first.", "150 °C": {"r²SCAN+rVV10": -3, "range_over_the_functionals": [-4, 3]}, "300 °C": {"r²SCAN+rVV10": 2, "range_over_the_functionals": [1, 6]}}, "in_r²SCAN+rVV10": {"geometry": {"about": "A bond here is a distance within 0.4 Å of the sum of two covalent radii, or 0.3 Å with H.", "binding": "Its Ga is bonded to 1 O of the surface; 1 of its C is bonded to 1 Zr of the surface.", "bonds_to_the_surface": {"adsorbate Ga (which had bonds to 3 C) to surface O (which had bonds to 3 Zr)": {"ang": [2.01], "bond_index_ICOBI": [0.45]}, "adsorbate C (which had bonds to 1 Ga and 3 H) to surface Zr (which had bonds to 6 O)": {"ang": [2.9], "bond_index_ICOBI": [0.09]}}, "height_of_its_lowest_Ga_over_the_outermost_O_ang": 1.43, "its_most_changed_bonds_free_and_adsorbed_ang": {"Ga–C": [[1.96, 2.005], [1.96, 1.996], [1.96, 1.98]]}, "angles_free_and_adsorbed_deg": {"at its bonded Ga": [[119.9, 120.0, 120.1], [111.4, 118.3, 119.2]]}, "largest_move_in_the_slab_but_for_H_ang": {"O": 0.19}, "shortest_distance_to_its_periodic_images_ang": 7.53}, "parts_of_the_energy_eV": {"straining_the_slab": 0.2, "straining_the_adsorbate": 0.29, "joining_the_two_in_those_shapes": -2.06}, "rVV10's_term_within_the_whole_eV": -0.48, "bader_charges_e": {"net_on_the_adsorbate's_atoms": -0.04, "at_its_closest_bonds_before_and_after": {"adsorbate Ga (which had bonds to 3 C)": [1.31, 1.4], "surface O (which had bonds to 3 Zr)": [-1.36, -1.39], "adsorbate C (which had bonds to 1 Ga and 3 H)": [-0.41, -0.53], "surface Zr (which had bonds to 6 O)": [2.65, 2.66]}}, "dipole_of_the_free_adsorbate_debye": 0.0, "shift_of_the_vacuum_level_on_adsorption_eV": -0.11, "other_relaxed_structures": [{"binding": "Its Ga is bonded to 1 O of the surface; 1 of its C is bonded to 1 Zr of the surface.", "closest_bonds": ["adsorbate Ga (which had bonds to 3 C) to surface O (which had bonds to 2 Zr), 1.96 Å", "adsorbate C (which had bonds to 1 Ga and 3 H) to surface Zr (which had bonds to 6 O), 2.70 Å"], "energy_from_the_same_zero_eV": -1.53}], "structure": {"about": "In Å, from the slab's nearest atom, with z along the outward normal.", "cell_ang": [[11.97, 0.0, 0.0], [-4.981, 11.115, 0.0], [0.0, 0.0, 30.0]], "adsorbate": ["Ga -0.23 0.05 1.99", "C -2.23 0.10 2.07", "H -2.72 1.03 1.74", "H -2.41 0.08 3.15", "H -2.76 -0.77 1.67", "C 0.71 -1.64 2.45", "H 0.20 -2.56 2.14", "H 0.81 -1.72 3.53", "H 1.74 -1.62 2.06", "C 0.57 1.77 2.60", "H 1.64 1.70 2.78", "H 0.36 2.69 2.05", "H 0.08 1.94 3.57"], "nearest_atoms_of_the_slab": ["O 0.00 0.00 0.00", "O -0.02 3.85 0.10", "O -3.66 -2.65 0.57", "O -0.70 -3.66 0.12", "O 2.71 1.03 0.56", "O -3.95 -0.14 -0.54", "Zr 1.17 1.95 -0.29", "O -3.13 2.21 -0.55", "Zr -1.99 0.42 -0.81", "Zr 0.53 -2.11 -0.56", "O 2.55 -1.50 -0.57", "O 1.76 -3.85 -0.37", "O 2.44 3.61 -0.34", "Zr -5.20 -1.81 -0.35", "O -1.52 -1.59 -1.33", "Zr -5.16 1.64 -0.61", "Zr -2.57 -3.52 -0.85", "O -0.76 1.98 -1.53", "Zr 1.18 5.38 -0.59", "O -2.99 4.71 0.57", "Zr 0.45 -5.54 -0.32", "Zr -1.90 3.89 -0.86", "Zr 3.68 -3.29 -0.87"]}}, "orbital_levels_from_the_vacuum_eV": {"about": "A thin slab's edges differ from a thick crystal's, and may be those of either face. An empty level within 1.2 eV of the vacuum is left out.", "r²SCAN+rVV10": {"clean_slab_over_the_whole_zone": {"highest_filled": -6.85, "lowest_empty": -2.74}, "free_adsorbate": {"highest_filled": -6.41}, "with_the_adsorbate_on_the_mesh": {"highest_filled": -6.51, "lowest_empty": -2.61, "shares_of_those_on_the_adsorbate": [0.86, 0.01]}}, "HSE06": {"clean_slab_over_the_whole_zone": {"highest_filled": -7.54, "lowest_empty": -2.34}, "free_adsorbate": {"highest_filled": -7.02}, "with_the_adsorbate_on_the_mesh": {"highest_filled": -7.08, "lowest_empty": -2.23, "shares_of_those_on_the_adsorbate": [0.88, 0.01]}}}, "runs_below": "They are those on the slab with its adsorbate, and any that ran out of memory. The references' had like inputs, and are left out with their warnings. The first steps were stopped after six on purpose, which the DFT code can call a failure.", "run_times": ["relaxations with a learned potential, and not DFT (121 atoms): 38 s on one shared H100.", "search for poses with the learned potential PET-MAD-S 1.6.0 and D3 (121 atoms): 1,311 s on 16 vCPUs (AMD EPYC).", "r²SCAN+rVV10 first steps from several poses in the DFT code, 3 runs (121 atoms): 310 to 513 s each on 8 vCPUs (AMD EPYC).", "r²SCAN+rVV10 relaxation, 4 runs (121 atoms): 149 to 458 s each on 8 vCPUs (AMD EPYC).", "r²SCAN+rVV10 single point, 2 runs (121 atoms): 243 to 421 s each on 8 vCPUs (AMD EPYC).", "rev-vdW-DF2 and RPBE single points (121 atoms): 92 s on 8 vCPUs (AMD EPYC).", "HSE06 single point (121 atoms): 15 s on one H200.", "ωB97M-V single point (121 atoms): 38 s on one H200."]}